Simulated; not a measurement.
{"formula": "NbV3Cr4", "space_group": "P4/mmm", "property": "relaxed structure and formation energy", "method": {"name": "r²SCAN", "program": "dft", "known_error": "On magnetic metals in our tests, it missed measured formation enthalpies by 0.08 eV per atom and volumes by 2% on average. Its competing phases and elements may have used any of our builds. Put on one zero, their energies agreed within 0.13 meV per atom in nine of ten, but about one magnetic run in fifty ended in another state."}, "notes": ["A learned potential took the relaxation's first steps, and DFT finished it. No distortion of lower symmetry was looked for, except any that an order of spins or orbitals brings, so the crystal may be unstable against one.", "The hull is built from a list of measured and predicted phases of these elements, in the same method. Most of those were relaxed by a learned potential and then loosely by DFT, which in a few left the potential's cell as it was.", "In our tests the cohesive energies of 22 transition metals missed by 0.4 eV per atom on average, and a compound carries its elements' errors in proportion.", "The states at the Fermi level are averaged over about 0.1 eV.", "A label such as V1 counts that element's sites, in the structure's order.", "The formation energy is relative to bcc Nb, bcc V and antiferromagnetic bcc Cr.", "Our list of phases has no other structure of this formula, so none was compared.", "r²SCAN puts the magnetic metals Cr, Fe and Co too low in energy beside many of their compounds, so one that has been made can seem unstable, most of all where that element is among its competing phases. In our tests, the formation energies of CoSb, Co₂P, Zr₂Co, HfCo₂, FeGe, FeSi and Cr₃Si lay about 0.1 to 0.2 eV per atom above measured ones, but those of Pt's alloys with Cr or Fe (CrPt₃, FePt, FePt₃ and Fe₃Pt) lay about as far below.", "r²SCAN can give a metal moments that are too large, or that the real one lacks, and can choose the wrong order."], "structure": {"cell": {"a": 4.232, "c": 6.023}, "sites": [["Nb", "1a", 0, 0, 0], ["V", "1b", 0, 0, 0.5], ["V", "1c", 0.5, 0.5, 0], ["V", "1d", 0.5, 0.5, 0.5], ["Cr", "4i", 0, 0.5, 0.2585]], "relaxed_in": "r²SCAN", "before_relaxation": {"source": "a calculated one from the Alexandria database", "space_group": "P4/mmm", "cell": {"a": 4.19, "c": 5.949}, "sites": [["Nb", "1a", 0, 0, 0], ["V", "1b", 0, 0, 0.5], ["V", "1c", 0.5, 0.5, 0], ["V", "1d", 0.5, 0.5, 0.5], ["Cr", "4i", 0, 0.5, 0.2576]]}}, "values": {"formation_energy_eV_per_atom": 0.078, "energy_above_hull_meV_per_atom": 101, "cohesive_energy_eV_per_atom": 4.22, "band_gap_eV": 0.0, "states_at_fermi_level_per_eV_per_atom": 0.93, "unenhanced_sommerfeld_coefficient_mJ_per_K2_per_mol_of_atoms": 2.19, "density_g_per_cm3": 6.98, "volume_Å3_per_atom": 13.49, "magnetic_order": "ferrimagnetic", "kind_of_order_is_decided_in_this_method": true, "net_moment_μB_per_formula_unit": 2.91, "dimensions_of_bonding": 3, "is_polar": false, "nearest_neighbours_Å": {"V–Cr": 2.57, "Nb–Cr": 2.63}, "neighbours": {"Nb": "8 Cr at 2.63 Å and 6 V (4 at 2.99 and 2 at 3.01 Å)", "V1": "8 Cr at 2.57 Å, 4 V at 2.99 Å and 2 Nb at 3.01 Å", "V2": "8 Cr at 2.63 Å, 4 Nb at 2.99 Å and 2 V at 3.01 Å", "V3": "8 Cr at 2.57 Å and 6 V (4 at 2.99 and 2 at 3.01 Å)", "Cr": "6 V (4 at 2.57 and 2 at 2.63 Å), 2 Nb at 2.63 Å and 5 Cr (1 at 2.91 and 4 at 2.99 Å)"}, "lowest_mixture_of_other_formulas": [{"formula": "Cr", "share_of_atoms": 0.5}, {"formula": "NbV2", "space_group": "P6_3/mmc", "share_of_atoms": 0.375, "formation_energy_eV_per_atom": -0.063, "structure_is_by_analogy": true}, {"formula": "V", "share_of_atoms": 0.125}], "energy_above_that_mixture_meV_per_atom": 101}, "run_times": {"relaxation_and_ground_state": ["The learned potential PET-OMat, first guess at the structure, which DFT may not use (8 atoms): 9 s on 4 vCPUs (AMD EPYC).", "r²SCAN single point, 2 runs (8 atoms, spin-polarised): 25 s (96 k-points) and 58 s (256 k-points, light settings) on 4 vCPUs (Intel Xeon).", "r²SCAN relaxation, 3 runs (spin-polarised): from 12 s (8 atoms, 392 k-points, 8 steps) to 2.2 min (16 atoms, 192 k-points, 7 steps) on 16 vCPUs, summing to 2.9 min.", "r²SCAN single point, 37 runs (8 atoms): from 10 s (294 k-points, light settings) to 47 s (294 k-points, spin-polarised, light settings) on 4 vCPUs (Intel Xeon), summing to 17 min.", "r²SCAN single point, 7 runs (16 atoms, spin-polarised): from 7 s (144 k-points, light settings) to 49 s (147 k-points, light settings) on 16 vCPUs, summing to 3.0 min.", "r²SCAN single point with band energies (8 atoms, 810 k-points, bands at 207 k-points, spin-polarised): 9 s on 16 vCPUs (AMD EPYC).", "Together these used 2.9 vCPU-hours."]}}